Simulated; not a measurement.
{"formula": "Ba2PN3", "space_group": "Cmce", "property": "effective masses", "method": {"name": "r²SCAN without spin–orbit coupling or phonons, as the bare bands' conductivity masses, averaged over each edge's carriers at 300 K", "program": "The DFT code and BoltzTraP2 26.3.1", "known_error": "In our tests against HSE06 with spin–orbit coupling, r²SCAN's mean masses were 8% off for the electrons of 12 semiconductors and 13% off for the holes of nine, which were mostly too light."}, "notes": ["A carrier's mass is the harmonic mean over directions.", "The distance to the next band is the least at one k-point, among the states within 0.1 eV of the edge.", "Spin–orbit coupling splits a degenerate valence top, and can make the holes' density-of-states mass lighter.", "Coordinates of k are in the reciprocal axes of the conventional cell.", "The remaining notes are on the crystal's structure and ground state.", "The gap in r²SCAN is typically 20 to 30% too narrow, by our tests."], "caution": "The crystal's structure or ground state is in some doubt; see the notes after the results.", "values": {"electron_mass_mₑ": 0.94, "electron_masses_by_direction_mₑ": {"along c": 0.52, "along a": 0.93, "along b": 5.2}, "electron_density_of_states_mass_mₑ": 1.8, "effective_density_of_conduction_states_at_300_K_per_cm3": 6.3e+19, "conduction_bottom_at": "near k = (0, 0.19, 0)", "distance_to_the_next_conduction_band_eV": 0.52, "hole_mass_mₑ": 1.7, "hole_masses_by_direction_mₑ": {"along a": 0.68, "along b": 3.6, "along c": 16}, "hole_density_of_states_mass_mₑ": 4.6, "effective_density_of_valence_states_at_300_K_per_cm3": 2.5e+20, "valence_top_at": "zone-boundary point k = (0, 0, 0.5)", "distance_to_the_next_valence_band_eV": 0.0}, "structure": {"cell": {"a": 5.513, "b": 11.546, "c": 12.626}, "sites": [["Ba", "8f", 0, 0.0529, 0.1425], ["Ba", "8f", 0, 0.1411, 0.5755], ["P", "8f", 0, 0.2406, 0.3265], ["N", "8e", 0.25, 0.2775, 0.25], ["N", "8f", 0, 0.1016, 0.3509], ["N", "8f", 0, 0.1753, 0.9293]], "relaxed_in": "r²SCAN", "starting_structure": "a calculated one from the Alexandria database"}, "ground_state": {"method": "r²SCAN", "program": "dft", "energy_above_hull_meV_per_atom": 41, "magnetic_order": "none"}, "notes_on_the_results": {"notes": ["The valence band comes within 0.02 eV of its top at a point near k = (0, 0.19, 0) too.", "Two bands meet at the valence top, to within 5 meV.", "The remaining notes are on the crystal's structure and ground state.", "The crystal lies 41 meV per atom above another structure of this formula, one built by analogy with a form of Sr₂CrN₃, in space group P-1."]}, "run_times": {"this_property": ["r²SCAN single point with band energies, 6 runs (24 atoms, 24 k-points): from 10 s (bands at 34 k-points) to 37 s (bands at 320 k-points) on 16 vCPUs (AMD EPYC), summing to 2.4 min.", "r²SCAN single point with band energies (24 atoms, 24 k-points, bands at 2 k-points): 16 s on 4 vCPUs (AMD EPYC).", "BoltzTraP2, band interpolation and Boltzmann transport (24 atoms, 8 bands, 483 irreducible k-points): 14 s on 4 vCPUs (AMD EPYC).", "Together these used 41 vCPU-minutes."]}}